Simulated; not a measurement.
{"formula": "FeCo3", "space_group": "Fm-3m", "property": "core-level shift in X-ray photoemission", "of": {"line": "Fe 2p", "reference": "LaFePO, in space group 129"}, "method": {"name": "r²SCAN without spin–orbit coupling, with a core electron lifted to the Fermi level on one atom in a supercell of 32 atoms, and the valence electrons relaxed (ΔSCF). Our own script subtracts the reference crystal's result", "program": "VASP 6.6.1", "known_error": "Our only tests on magnets were ten lines of Fe, Co, Ni, NiO, Co₃Sn₂S₂, CuBi₂O₄ and VN (to which r²SCAN gives moments), of which divalent Cu's lay 1.5 eV below the measured one, and the others from 0.7 below to 0.4 above, while in ionic oxides without moments most lines were about 1 eV too high."}, "notes": ["A positive shift is a higher binding energy than the reference's. The initial-state part is from the level's depth in the ground state, and the screening part is positive where the hole is screened less well than in the reference. Satellites, vibrations and surfaces are left out.", "The level's depth is from the crystal's own cell, and the screening part from two runs of the supercell with the same settings, with the hole and without. There the hole's atom is a species of its own, and the others may have softer PAW files.", "The reference was calculated at its structure as relaxed in r²SCAN.", "The remaining notes are on the crystal's structure and ground state.", "r²SCAN puts the magnetic metals Cr, Fe and Co too low in energy beside many of their compounds, so one that has been made can seem unstable, most of all where that element is among its competing phases.", "r²SCAN can give a metal moments that are too large, or that the real one lacks, and can choose the wrong order."], "caution": "Some of these results are doubtful; see the notes after them.", "structure": {"cell": {"a": 5.634}, "sites": [["Fe", "4a", 0, 0, 0], ["Co", "4b", 0.5, 0.5, 0.5], ["Co", "8c", 0.25, 0.25, 0.25]], "relaxed_in": "r²SCAN", "starting_structure": "an ordered model of a disordered alloy, made by putting other elements into a structure from the Materials Project or the Crystallography Open Database and relaxing it with the learned potential PET-OMat"}, "values": {"binding_energy_from_the_fermi_level_eV": 707.62, "binding_energy_shift_eV": 0.82, "initial_state_part_eV": 0.67, "screening_part_eV": 0.15, "counted_from": "the Fermi level", "reference_counted_from": "the Fermi level"}, "ground_state": {"method": "r²SCAN", "program": "our DFT code", "energy_above_hull_meV_per_atom": 29, "magnetic_order": "ferromagnetic"}, "notes_on_the_results": {"notes": ["The spins were started in the crystal's ferromagnetic order. The reference, LaFePO, is calculated with no moments allowed, so any shift includes what the moments themselves do. The calculated moment on Fe, if it is real, would split the line into a multiplet. That is left out, since the level is averaged over both spins, so a spectrum's tallest peak may lie elsewhere. The hole changes its atom's valence moment from 3.0 to 1.9 μB. A real line then has satellites, and this is the energy of its best screened part."]}, "run_times": {"this_property": ["VASP, r²SCAN ground state with its core levels, 2 runs: 2.6 min (4 atoms, 17×17×17 k-mesh, spin-polarised) and 13 min (8 atoms, 648 k-points) on 16 vCPUs (AMD EPYC).", "VASP, r²SCAN ΔSCF core-level binding energy from a ground state and a core-hole run, 2 runs: 8.0 min (32 atoms, 4×4×4 k-mesh, spin-polarised) and 51 min (64 atoms, 3×3×3 k-mesh) on 16 vCPUs.", "Together these used 20 vCPU-hours.", "Its runs, timed or not, include those on its reference."]}}